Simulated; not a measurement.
{"formula": "MnSnS4", "space_group": "P2/m", "property": "band gap", "method": {"name": "HSE06, without phonons or spin–orbit coupling, but for the values that name the coupling", "program": "dft", "known_error": "In our tests on 44 magnetic insulators of 3d metals, HSE06 missed the measured gap, mostly an edge of absorption, by 0.7 eV on average, and was usually too wide."}, "notes": ["Whether the gap is direct is judged in the zone of the magnetic cell, which is twice as large as the crystal's primitive cell and folds its bands.", "That is with the moments along c, and is only an estimate, since a magnet's band edges may be other states in the two methods.", "The remaining notes are on the crystal's structure and ground state.", "r²SCAN+rVV10 can choose the wrong magnetic order, or give one to a crystal that really has none."], "structure": {"cell": {"a": 6.114, "b": 3.531, "c": 6.177, "beta": 108.67}, "sites": [["Mn", "1a", 0, 0, 0], ["Sn", "1e", 0.5, 0.5, 0], ["S", "2m", 0.2351, 0, 0.759], ["S", "2n", 0.2188, 0.5, 0.2292]], "relaxed_in": "r²SCAN+rVV10", "starting_structure": "a calculated one from the Alexandria database"}, "values": {"band_gap_eV": 0.95, "gap_type": "indirect", "least_direct_gap_eV": 1.25, "band_gap_with_spin_orbit_eV": 0.94}, "ground_state": {"method": "r²SCAN+rVV10", "program": "dft", "energy_above_hull_meV_per_atom": 50, "band_gap_eV": 0.68, "band_gap_with_spin_orbit_eV": 0.67, "magnetic_order": "antiferromagnetic"}, "notes_on_the_results": {"notes": ["The gap with spin–orbit coupling is HSE06's, less the 0.01 eV that the coupling takes from the gap in r²SCAN+rVV10 on this structure."]}, "run_times": {"this_property": ["HSE06 single point with band energies, 2 runs (12 atoms, 30 k-points, bands at 9 k-points, spin-polarised): 26 s each on 16 vCPUs (AMD EPYC).", "PBEsol+U single point, 6 runs (12 atoms, 8 k-points, spin-polarised): 7 to 8 s each on 4 vCPUs (AMD EPYC), summing to 46 s.", "PBEsol+U search for the lowest filling of the orbitals (12 atoms, 8 k-points, spin-polarised, light settings): 5 s on 4 vCPUs (AMD EPYC).", "Together these used 17 vCPU-minutes."]}}